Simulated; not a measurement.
{"formula": "Ti2Pt8Si", "space_group": "Immm", "property": "relaxed structure and formation energy", "method": {"name": "r²SCAN", "program": "our DFT code", "known_error": "On alloys and other crystals with few anions or none in our tests, it missed measured formation enthalpies by 0.05 eV per atom and volumes by 1.5% on average. Its competing phases and elements may have used any of our builds. Put on one zero, their energies agreed within 0.13 meV per atom in nine of ten, but about one magnetic run in fifty ended in another state."}, "notes": ["A learned potential took the relaxation's first steps, and DFT finished it. No distortion of lower symmetry was looked for, except any that an order of spins or orbitals brings, so the crystal may be unstable against one.", "The values with spin–orbit coupling rest on a further run, with no atom moved. All the others leave it out. In our tests on six compounds, our DFT code and VASP differed by 0.01 eV per atom on average in the coupling's effect on the formation energy.", "The hull is built from a list of measured and predicted phases of these elements, in the same method. Most of those were relaxed by a learned potential and then loosely by DFT, which in a few left the potential's cell as it was.", "In our tests the cohesive energies of 22 transition metals missed by 0.4 eV per atom on average, and a compound carries its elements' errors in proportion.", "The states at the Fermi level are averaged over about 0.1 eV.", "A label such as Pt1 counts that element's sites, in the structure's order.", "The formation energy is relative to ω-Ti (lower in r²SCAN than its usual form), fcc Pt and diamond Si.", "Our list of phases has no other structure of this formula, so none was compared."], "structure": {"cell": {"a": 4.439, "b": 5.624, "c": 13.446}, "sites": [["Ti", "4i", 0, 0, 0.1879], ["Pt", "4g", 0, 0.2453, 0], ["Pt", "4j", 0.5, 0, 0.3128], ["Pt", "8l", 0, 0.2588, 0.3651], ["Si", "2c", 0.5, 0.5, 0]], "relaxed_in": "r²SCAN", "before_relaxation": {"source": "a calculated one from the Alexandria database", "space_group": "Immm", "cell": {"a": 4.471, "b": 5.666, "c": 13.53}, "sites": [["Ti", "4i", 0, 0, 0.1883], ["Pt", "4g", 0, 0.2449, 0], ["Pt", "4j", 0.5, 0, 0.313], ["Pt", "8l", 0, 0.2594, 0.3651], ["Si", "2c", 0.5, 0.5, 0]]}}, "values": {"formation_energy_eV_per_atom": -0.81, "energy_above_hull_meV_per_atom": 97, "cohesive_energy_eV_per_atom": 6.22, "band_gap_eV": 0.0, "states_at_fermi_level_per_eV_per_atom": 0.23, "unenhanced_sommerfeld_coefficient_mJ_per_K2_per_mol_of_atoms": 0.55, "density_g_per_cm3": 16.66, "volume_Å3_per_atom": 15.26, "magnetic_order": "none", "formation_energy_with_spin_orbit_eV_per_atom": -0.779, "band_gap_with_spin_orbit_eV": 0.0, "states_at_fermi_level_with_spin_orbit_per_eV_per_atom": 0.24, "dimensions_of_bonding": 3, "is_polar": false, "nearest_neighbours_Å": {"Pt–Si": 2.33, "Ti–Pt": 2.7, "Pt–Pt": 2.71}, "neighbours": {"Ti": "12 Pt at 2.70 to 2.88 Å [anticuboctahedron]", "Pt1": "2 Si at 2.64 Å, 8 Pt at 2.76 to 2.90 Å and 2 Ti at 2.88 Å", "Pt2": "8 Pt (6 at 2.75 and 2 at 2.90 Å) and 4 Ti (2 at 2.78 and 2 at 2.81 Å) [anticuboctahedron]", "Pt3": "1 Si at 2.33 Å, 3 Ti (2 at 2.70 and 1 at 2.79 Å) and 7 Pt at 2.71 to 2.91 Å", "Si": "8 Pt (4 at 2.33 and 4 at 2.64 Å) [cube]"}, "shortest_distances_of_other_pairs_Å": {"Ti–Ti": 3.95}, "lowest_mixture_of_other_formulas": [{"formula": "TiPt5Si", "space_group": "P4/mmm", "share_of_atoms": 0.636, "formation_energy_eV_per_atom": -0.901, "structure_is_by_analogy": true}, {"formula": "TiPt3", "space_group": "P6_3/mmc", "share_of_atoms": 0.364, "formation_energy_eV_per_atom": -0.919, "structure_is_from": "the Materials Project"}], "energy_above_that_mixture_meV_per_atom": 97}, "notes_on_the_results": {"notes": ["No lower state came from starting with parallel spins.", "It has no gap, as the valence and conduction bands overlap, by at least 0.37 eV.", "With spin–orbit coupling it has no gap, as the valence and conduction bands overlap by at least 0.25 eV. Without it there is none, as they overlap by at least 0.37 eV. The two overlaps come from different k-points, so a change in them needn't all be the coupling's."]}, "run_times": {"relaxation_and_ground_state": ["The learned potential PET-MAD, first guess at the structure, which DFT may not use (11 atoms): 15 s on 4 vCPUs (AMD EPYC).", "Our DFT code, r²SCAN single point, 5 runs (11 atoms): from 19 s (48 k-points, spin-polarised) to 48 s (540 k-points) on 4 vCPUs (Intel Xeon), summing to 2.6 min.", "Our DFT code, r²SCAN relaxation (11 atoms, 240 k-points, 5 steps): 7 s on 16 vCPUs (AMD EPYC).", "Our DFT code, r²SCAN single point with band energies, 2 runs (11 atoms, 243 k-points): 14 s (bands at 233 k-points) and 15 s (bands at 713 k-points) on 16 vCPUs.", "Our DFT code, r²SCAN single point with band energies, 2 runs (11 atoms, 243 k-points): 24 s (bands at 10 k-points) and 27 s (bands at 37 k-points) on 4 vCPUs (Intel Xeon).", "Our DFT code, r²SCAN single point with density of states (11 atoms, 135 k-points, 1,080-point k-mesh for the density of states): 20 s on 16 vCPUs (Intel Xeon).", "Our DFT code, r²SCAN+SOC single point with density of states (11 atoms, 135 k-points, 1,080-point k-mesh for the density of states): 49 s on 16 vCPUs (Intel Xeon).", "Our DFT code, r²SCAN+SOC single point with band energies (11 atoms, 135 k-points, bands at 13 k-points): 36 s on 16 vCPUs (Intel Xeon).", "Together these used 52 vCPU-minutes."]}}